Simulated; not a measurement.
{"property": "hyperfine couplings of a paramagnetic defect, as ESR and ENDOR would see them", "host": "monoclinic HfO₂", "formula": "HfO2", "defect": "Al on a site of Hf next to Nb on a site of Hf", "symbol": "Al_Hf–Nb_Hf", "charge": 1, "spin_S": "1/2", "method": "Every coupling is calculated by DFT, and not measured, in the plane-wave PAW program VASP 6.6.1 (a patched build), with the tensors as in Szász, Hornos, Marsman and Gali (Phys. Rev. B 88, 075202). Each is under its method's name: the screened hybrid HSE06; DD-PBE0, an unscreened hybrid with a share of 1/ε∞ = 0.22 of exact exchange (with ε∞ from r²SCAN in our DFT code); the meta-GGA r²SCAN; or the GGA PBEsol. With less exact exchange a trapped carrier tends to spread further. The cell has 144 sites, on r²SCAN's lattice from our DFT code, with the Γ point alone, a cutoff of 400 eV and the PAW files Al_GW, Hf_sv, Nb_sv and O. The starting structure and the spin came from an earlier search over sites, shapes and spins, in r²SCAN and HSE06 in our DFT code. HSE06 relaxed it at that spin, aiming at forces under 0.05 eV/Å. Each method was then made self-consistent at that one structure and spin, from HSE06's orbitals. The contact term includes VASP's perturbative term for the core's polarisation at Nb and O, which VASP finds with a GGA's potential in every method. It leaves out the frozen core's polarisation at Al and Hf. No quadrupole coupling is given for Hf, as the field gradient there depends too much on the PAW file or on spin–orbit coupling. The calculation is scalar-relativistic, with no spin–orbit coupling, and so has no g shift and no orbital term. It has no vibrations either. Nuclear spins, moments and abundances are from EasySpin's table, after Stone (IAEA INDC(NDS)-0658 and 0650).", "lab_check": "For nuclei other than transition-metal guests' own, the method passed its check against 73 measured couplings of 45 centres: HSE06's median error in a coupling's size was 7%, with 65 within 30%. DD-PBE0's was 7%, r²SCAN's 10% and PBEsol's 19%. HSE06's median error in 16 measured quadrupole couplings' sizes was 8%, and 58 of 71 centres had the point group of their source's model. Signs weren't checked, and many of the measured values were read from abstracts or from others' tables. Another 8 measured centres have no finished calculation.", "known_error": "In tests in HSE06 on a few centres, the largest coupling of the atom with the most spin changed by up to 7% in a cell twice as large (5 centres, in SiC, AlN, Si₃N₄ and HfO₂), by up to 3% with a higher cutoff and finer grids (9 centres), and by under 1% when relaxed further (10). In the first two of those tests, weaker couplings changed by up to 11% and 6%. All of those were at the Γ point. For five more centres in smaller cells of InGaZnO₄, In₂O₃ and ZnO, three of them at a mean-value point, the higher cutoff and finer grids changed none by over 4%. In narrower gaps the spin reaches further, and the errors are larger: for Se⁺ in Si, in PBEsol, 512 sites on a mesh changed the nearest Si's coupling by about 20%, and a weaker one by over a factor of two. Each PAW file was tested on a few small radicals or free ions, against all-electron X2C in PySCF in the same functional, with the coupling's operator by our own code. Each isotope below has VASP's error in a for the worst test with s-like spin, and for the worst with pure p or d spin, whose a comes from polarisation alone, where there was such a test. Those errors are percentages of the all-electron HSE06 value, and a positive one lies on the side away from zero. With p or d spin, much of r²SCAN's and PBEsol's difference from HSE06 in a is this error in the core's treatment, so b and the atoms' spins compare the functionals more fairly. The field gradients weren't tested in that way. Quadrupole couplings of B, Zn, Ga, Ge and In may be somewhat off. Searching 61 defects again, with three times the random moves, found a lower state at 7 of their 183 stable charges (4%).", "definitions": "Couplings are for H = S·A·I, with the state's whole spin S, and include the sign of the isotope's magnetic moment. The isotropic part a is the contact term. The axial part b is half of the dipolar principal value of largest size, so an axial tensor has a + 2b along its axis and a − b across it. At g = 2, 28.0 MHz splits a line by 1 mT. Vzz is the electric field gradient's principal value of largest size, and η is |Vxx − Vyy|/|Vzz|. In the methods other than HSE06, b and Vzz are from the principal values whose axes lie nearest to HSE06's. An atom's spin is the net spin, in electrons, of all the space that is nearer to it than to any other atom, so a vacancy's is shared among its neighbours. The parts by angular momentum are those within its PAW sphere, which misses much of a diffuse orbital and can take in some of a neighbour's. Places are in Å from the defect's middle. They and the axes are in the Cartesian frame of the primitive cell below. A small v is a vacancy.", "notes": ["The search met a lower state, at this charge or another, in which the host had rearranged further or another defect had formed. That state wasn't taken as a start.", "The quadrupole coupling of Al may be somewhat too small, through its PAW file."], "structure_in_HSE06": {"in_words": "One Nb lies on a 7-fold site of Hf, with 7 O at 1.94 to 2.27 Å. One Al lies 0.38 Å from a 7-fold site of Hf, with 6 O at 1.84 to 2.09 Å. Those two atoms are 3.78 Å apart.", "atoms_as_element_x_y_z_spin": ["Nb -0.91 -0.10 -1.65 0.00", "Al 0.91 0.10 1.65 -0.01", "O 2.54 -0.77 1.64 0.04", "O 1.62 0.92 3.22 0.02", "O -0.14 -1.24 2.55 0.00", "O -2.03 -1.54 -1.00 0.00", "O -0.42 1.44 -0.56 0.00", "O -2.57 0.92 -1.98 0.00", "O -0.57 1.32 2.18 0.01", "O 1.92 1.61 0.66 0.87", "O 0.59 -1.19 -2.59 0.00", "O 0.19 -0.98 0.01 0.00", "O -1.62 -0.75 -3.53 0.00", "O 0.18 1.40 -2.97 0.00"]}, "spin_on_all_atoms_by_element": {"HSE06": {"Al": -0.01, "Hf": -0.02, "Nb": 0.0, "O": 1.03}, "DD-PBE0": {"Al": -0.01, "Hf": -0.02, "Nb": 0.0, "O": 1.03}, "r²SCAN": {"Al": -0.01, "Hf": -0.03, "Nb": 0.0, "O": 1.04}, "PBEsol": {"Al": -0.01, "Hf": -0.03, "Nb": 0.0, "O": 1.04}}, "isotopes": {"²⁷Al": {"I": "5/2", "γ/2π_MHz/T": 11.103, "Q_barn": 0.1466, "natural_abundance_percent": 100.0, "tests_on_radicals": {"with s-like spin": {"all_electron_a_in_HSE06_MHz": 640, "VASP's_error_percent": {"HSE06": -1, "r²SCAN": -5, "PBEsol": 0}}, "with pure p spin": {"all_electron_a_in_HSE06_MHz": -118, "VASP's_error_percent": {"HSE06": 4, "r²SCAN": 11, "PBEsol": -4}}, "VASP's_error_in_b_in_HSE06_percent": 0}}, "⁹³Nb": {"I": "9/2", "γ/2π_MHz/T": 10.452, "Q_barn": -0.32, "natural_abundance_percent": 100.0, "tests_on_radicals": {"with pure d spin": {"all_electron_a_in_HSE06_MHz": -672, "VASP's_error_percent": {"HSE06": -18, "r²SCAN": -32, "PBEsol": -20}}}}, "¹⁷O": {"I": "5/2", "γ/2π_MHz/T": -5.774, "Q_barn": -0.0256, "natural_abundance_percent": 0.038, "tests_on_radicals": {"with s-like spin": {"all_electron_a_in_HSE06_MHz": -275, "VASP's_error_percent": {"HSE06": 3, "r²SCAN": 15, "PBEsol": 6}}, "with pure p spin": {"all_electron_a_in_HSE06_MHz": -58.8, "VASP's_error_percent": {"HSE06": 5, "r²SCAN": 69, "PBEsol": 19}}, "VASP's_error_in_b_in_HSE06_percent": 2}}, "¹⁷⁷Hf": {"I": "7/2", "γ/2π_MHz/T": 1.728, "Q_barn": 3.37, "natural_abundance_percent": 18.6, "tests_on_radicals": {"with pure d spin": "none", "with s-like spin": {"all_electron_a_in_HSE06_MHz": 511, "VASP's_error_percent": {"HSE06": 10, "r²SCAN": 10, "PBEsol": 12}}, "VASP's_error_in_b_in_HSE06_percent": -7}}}, "about_the_shells": "No symmetry was imposed on the runs. The approximate point group has those of the crystal's operations that keep the nearby atoms within 0.07 Å (0.2 Å in a flexible network, if its bonds match), and the main spins and their couplings within 15%, in HSE06 or on a mesh if one was run. Spins and tensors are averaged over it, since the supercell and its k-point often have less symmetry than the defect. Where they split like nuclei by more than that, the group found is too low. A shell is the nuclei of one element that lie about as far from the defect's middle and whose principal values match within about 5% of the largest, by symmetry or by chance. Its values are their mean, and its place, neighbours and axis are those of one of them. Only the defect's own atoms, those with the most spin and the most strongly coupled are given, and none that lies nearly as close to the defect's image in the next cell. The values are for one frozen structure, whose spin can be gathered on fewer atoms than ESR finds. A real centre that hops or tunnels between like distortions shows their average, and one on another of the host's sites may differ.", "approximate_point_group": "C1", "shells": [{"nucleus": "²⁷Al", "count": 1, "role": "the defect's own", "place_Å": "0.91 0.10 1.65", "from_the_nearest_atom_with_the_most_spin_Å": 2.07, "neighbours": "6 O at 1.84 to 2.09 Å", "spin_on_each_atom": {"HSE06": -0.008, "DD-PBE0": -0.008, "r²SCAN": -0.009, "PBEsol": -0.006}, "spin_in_its_sphere_in_HSE06": {"s": -0.002, "p": -0.003, "d": -0.002}, "isotropic_a_MHz": {"HSE06": -16.4, "DD-PBE0": -16.4, "r²SCAN": -17.0, "PBEsol": -16.5}, "axial_b_MHz": {"HSE06": 0.88, "DD-PBE0": 0.86, "r²SCAN": 0.68, "PBEsol": 0.49}, "principal_values_in_HSE06_MHz": [-17.4, -17.3, -14.7], "axis_of_b_in_HSE06": "0.58 0.73 -0.36", "quadrupole_coupling_eQVzz/h_MHz": {"HSE06": -6.15, "DD-PBE0": -6.09, "r²SCAN": -5.61, "PBEsol": -5.28}, "η_in_HSE06": 0.93}, {"nucleus": "⁹³Nb", "count": 1, "role": "the defect's own", "place_Å": "-0.91 -0.10 -1.65", "from_the_nearest_atom_with_the_most_spin_Å": 4.04, "neighbours": "7 O at 1.94 to 2.27 Å", "spin_on_each_atom": {"HSE06": -0.001, "DD-PBE0": -0.001, "r²SCAN": -0.001, "PBEsol": -0.001}, "spin_in_its_sphere_in_HSE06": {"d": -0.001}, "isotropic_a_MHz": {"HSE06": 1.01, "DD-PBE0": 0.96, "r²SCAN": 0.87, "PBEsol": -0.6}, "core's_part_of_a_in_HSE06_MHz": 0.04, "axial_b_MHz": {"HSE06": 0.36, "DD-PBE0": 0.36, "r²SCAN": 0.35, "PBEsol": 0.31}, "principal_values_in_HSE06_MHz": [1.73, 0.75, 0.54], "axis_of_b_in_HSE06": "0.59 0.53 0.61", "quadrupole_coupling_eQVzz/h_MHz": {"HSE06": -84.7, "DD-PBE0": -84.6, "r²SCAN": -82.4, "PBEsol": -82.7}, "η_in_HSE06": 0.72}, {"nucleus": "¹⁷O", "count": 1, "role": "the one with the most spin in HSE06", "place_Å": "1.92 1.61 0.66", "neighbours": "1 Al at 2.07 Å and 2 Hf at 2.28 to 2.32 Å", "spin_on_each_atom": {"HSE06": 0.874, "DD-PBE0": 0.859, "r²SCAN": 0.775, "PBEsol": 0.595}, "spin_in_its_sphere_in_HSE06": {"s": 0.013, "p": 0.692}, "isotropic_a_MHz": {"HSE06": -50.9, "DD-PBE0": -48.2, "r²SCAN": -95.1, "PBEsol": -23.6}, "core's_part_of_a_in_HSE06_MHz": 109, "axial_b_MHz": {"HSE06": -128, "DD-PBE0": -126, "r²SCAN": -115, "PBEsol": -86.3}, "principal_values_in_HSE06_MHz": [-307, 77.6, 76.7], "axis_of_b_in_HSE06": "-0.53 0.69 0.49", "quadrupole_coupling_eQVzz/h_MHz": {"HSE06": -14.3, "DD-PBE0": -14.0, "r²SCAN": -12.4, "PBEsol": -8.41}, "η_in_HSE06": 0.24}, {"nucleus": "¹⁷O", "count": 1, "place_Å": "2.48 0.98 -1.97", "from_the_nearest_atom_with_the_most_spin_Å": 2.76, "neighbours": "3 Hf at 2.03 to 2.16 Å", "spin_on_each_atom": {"HSE06": 0.04, "DD-PBE0": 0.042, "r²SCAN": 0.055, "PBEsol": 0.07}, "spin_in_its_sphere_in_HSE06": {"s": 0.001, "p": 0.037}, "isotropic_a_MHz": {"HSE06": -8.66, "DD-PBE0": -8.43, "r²SCAN": -11.4, "PBEsol": -6.3}, "core's_part_of_a_in_HSE06_MHz": 5.92, "axial_b_MHz": {"HSE06": -7.2, "DD-PBE0": -7.61, "r²SCAN": -9.56, "PBEsol": -11.1}, "principal_values_in_HSE06_MHz": [-23.1, -1.63, -1.29], "axis_of_b_in_HSE06": "-0.24 -0.13 0.96", "quadrupole_coupling_eQVzz/h_MHz": {"HSE06": 1.3, "DD-PBE0": 1.27, "r²SCAN": 1.19, "PBEsol": 1.07}, "η_in_HSE06": 0.7}, {"nucleus": "¹⁷O", "count": 1, "place_Å": "2.54 -0.77 1.64", "from_the_nearest_atom_with_the_most_spin_Å": 2.65, "neighbours": "1 Al at 1.84 Å and 2 Hf at 2.04 to 2.14 Å", "spin_on_each_atom": {"HSE06": 0.04, "DD-PBE0": 0.045, "r²SCAN": 0.067, "PBEsol": 0.092}, "spin_in_its_sphere_in_HSE06": {"s": 0.001, "p": 0.036}, "isotropic_a_MHz": {"HSE06": -8.26, "DD-PBE0": -8.25, "r²SCAN": -12.4, "PBEsol": -7.62}, "core's_part_of_a_in_HSE06_MHz": 5.84, "axial_b_MHz": {"HSE06": -7.24, "DD-PBE0": -7.96, "r²SCAN": -11.2, "PBEsol": -14.4}, "principal_values_in_HSE06_MHz": [-22.7, -1.04, -0.98], "axis_of_b_in_HSE06": "0.04 0.82 -0.57", "quadrupole_coupling_eQVzz/h_MHz": {"HSE06": -1.22, "DD-PBE0": -1.17, "r²SCAN": -0.99, "PBEsol": -1.01}, "η_in_HSE06": 0.42}, {"nucleus": "¹⁷⁷Hf", "count": 1, "place_Å": "1.25 2.46 -1.34", "from_the_nearest_atom_with_the_most_spin_Å": 2.28, "neighbours": "7 O at 2.03 to 2.28 Å", "spin_on_each_atom": {"HSE06": -0.011, "DD-PBE0": -0.011, "r²SCAN": -0.012, "PBEsol": -0.01}, "spin_in_its_sphere_in_HSE06": {"p": -0.001, "d": -0.01}, "isotropic_a_MHz": {"HSE06": -14.7, "DD-PBE0": -14.4, "r²SCAN": -14.8, "PBEsol": -12.6}, "axial_b_MHz": {"HSE06": -0.76, "DD-PBE0": -0.74, "r²SCAN": -0.73, "PBEsol": -0.49}, "principal_values_in_HSE06_MHz": [-16.2, -14.3, -13.5], "axis_of_b_in_HSE06": "0.31 -0.51 0.80"}, {"nucleus": "¹⁷⁷Hf", "count": 1, "place_Å": "3.82 2.91 0.91", "from_the_nearest_atom_with_the_most_spin_Å": 2.32, "neighbours": "7 O at 2.03 to 2.32 Å", "spin_on_each_atom": {"HSE06": -0.009, "DD-PBE0": -0.009, "r²SCAN": -0.01, "PBEsol": -0.009}, "spin_in_its_sphere_in_HSE06": {"p": -0.001, "d": -0.008}, "isotropic_a_MHz": {"HSE06": -13.9, "DD-PBE0": -13.6, "r²SCAN": -13.9, "PBEsol": -11.6}, "axial_b_MHz": {"HSE06": -0.77, "DD-PBE0": -0.74, "r²SCAN": -0.74, "PBEsol": -0.51}, "principal_values_in_HSE06_MHz": [-15.4, -13.4, -12.9], "axis_of_b_in_HSE06": "0.80 0.59 -0.06"}, {"nucleus": "¹⁷O", "count": 1, "place_Å": "2.55 4.31 1.65", "from_the_nearest_atom_with_the_most_spin_Å": 2.94, "neighbours": "3 Hf at 2.03 to 2.16 Å", "spin_on_each_atom": {"HSE06": 0.021, "DD-PBE0": 0.022, "r²SCAN": 0.029, "PBEsol": 0.037}, "spin_in_its_sphere_in_HSE06": {"s": 0.001, "p": 0.019}, "isotropic_a_MHz": {"HSE06": -3.4, "DD-PBE0": -3.25, "r²SCAN": -4.88, "PBEsol": -2.21}, "core's_part_of_a_in_HSE06_MHz": 3.11, "axial_b_MHz": {"HSE06": -3.88, "DD-PBE0": -4.09, "r²SCAN": -5.16, "PBEsol": -6.05}, "principal_values_in_HSE06_MHz": [-11.2, 0.6, 0.36], "axis_of_b_in_HSE06": "0.44 0.90 0.00", "quadrupole_coupling_eQVzz/h_MHz": {"HSE06": -0.97, "DD-PBE0": -0.96, "r²SCAN": -0.97, "PBEsol": -0.89}, "η_in_HSE06": 0.58}], "agreement_between_methods": {"about": "Each is against HSE06. The overlap is 1 − Σ|s − s′|/Σ(|s| + |s′|) over all atoms, and is 1 where their spins are the same. The counts and the mean are over the shells above that have a principal value of 5 MHz or more in HSE06, and the mean is of the changes' sizes, in the principal value whose axis lies nearest to that of HSE06's largest. DD-PBE0 has nearly HSE06's share of exact exchange in this host, so their agreement is little test.", "DD-PBE0": {"overlap_of_the_atoms'_spins": 0.99, "shells_with_the_same_sign_of_a": "7 of 7", "same_strongest_shell": true, "mean_change_in_the_largest_principal_value_percent": 3}, "r²SCAN": {"overlap_of_the_atoms'_spins": 0.9, "shells_with_the_same_sign_of_a": "7 of 7", "same_strongest_shell": true, "mean_change_in_the_largest_principal_value_percent": 19}, "PBEsol": {"overlap_of_the_atoms'_spins": 0.73, "shells_with_the_same_sign_of_a": "7 of 7", "same_strongest_shell": true, "mean_change_in_the_largest_principal_value_percent": 26}}, "host_crystal": {"space_group": "P2_1/c", "primitive_cell_Å": ["5.1136 0.0000 -0.0068", "0.0000 5.1816 0.0000", "-0.8647 0.0000 5.2237"], "supercell_matrix": [[-1, 2, -1], [1, 2, 1], [2, -1, -1]], "nearest_image_Å": 12.4}, "run_times": ["a rough start in PBEsol or PBEsol+U, an HSE06 relaxation, and the couplings in HSE06 and then in the three other methods, in VASP (144 atoms): 7,327 s on 16 vCPUs (AMD EPYC)."]}